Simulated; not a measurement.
{"formula": "Al2O3", "space_group": "C2/m", "property": "large polarons", "method": {"name": "r²SCAN, by Fröhlich's model and Feynman's solution of it, from the band masses, the Born charges and the vibrations at Γ", "program": "dft", "known_error": "In our tests on six simple semiconductors and halides, the electrons' coupling lay within 20% of the value that follows from measurements in five (listed by Devreese, arXiv:cond-mat/0004497) and was half of it in CuCl (whose measured phonon we took from memory), and holes, edges of d or f bands and compounds of Pb, Bi or Po weren't tested."}, "notes": ["Masses are in electron masses, at the polar phonons' energy from each band edge, and α is the Fröhlich coupling. The model leaves out short-range forces, which can trap a carrier whatever its α.", "The remaining notes are on the crystal's structure and ground state.", "A crystal with this formula and space group has been made, but this one began from another, predicted structure, and needn't have the same arrangement of atoms.", "The gap in r²SCAN is typically 20 to 30% too narrow, by our tests."], "structure": {"cell": {"a": 9.738, "b": 3.261, "c": 7.147, "beta": 104.64}, "sites": [["Al", "4i", 0.115, 0, 0.4313], ["Al", "4i", 0.238, 0, 0.8433], ["O", "4i", 0.0734, 0, 0.6664], ["O", "4i", 0.1923, 0, 0.0869], ["O", "4i", 0.3242, 0, 0.6234]], "relaxed_in": "r²SCAN", "starting_structure": "a calculated one from the Alexandria database"}, "values": {"electron_frohlich_coupling": 1.99, "electron_polaron_binding_meV": 181, "electron_polaron_mass_m_e": 0.63, "hole_frohlich_coupling": 5.04, "hole_polaron_binding_meV": 483, "hole_polaron_mass_m_e": null, "mean_longitudinal_polar_phonon_meV": 88}, "ground_state": {"method": "r²SCAN", "program": "dft", "energy_above_hull_meV_per_atom": 88, "magnetic_order": "none"}, "notes_on_the_results": {"notes": ["ε∞ is 2.66 and ε₀ is 7.51, and 1/ε∞ − 1/ε₀, as a mean over directions, is 0.238. The longitudinal polar modes that screen most lie between 43 and 120 meV.", "Electrons, at Γ: the conductivity mass is 0.43, and α uses ⟨√m⟩² = 0.43. Summed over the polar modes, α is 1.99, and with a mean phonon of 88 meV the length √(ħ/2mω) is 10.0 Å. The polaron is bound by 181 meV, and its mass is 0.63.", "Holes, at Γ: the conductivity mass is 2.3, and α uses ⟨√m⟩² = 2.9. Summed over the polar modes, α is 5.04, and with a mean phonon of 89 meV the length √(ħ/2mω) is 3.9 Å. The polaron is bound by 483 meV, and its mass is 33. With the band's anisotropy, the coupling is taken to add to the polaron's mass as α = 6.98 would in a round band. By direction and band, the masses run from about 0.92 to 9.1 or more, so one mass stands for them only roughly. The polaron's mass counts as no value, since at so strong a coupling it rises steeply with any error in α, and the carrier may trap itself. At 0.67 Å⁻¹ from this edge the band is still within 0.05 eV of it, where even the heaviest fitted mass would put it 0.19 eV away. So the band is flatter along that way than the model takes it to be, or has another valley there, and these carriers' values are rough.", "The remaining notes are on the crystal's structure and ground state.", "The crystal lies 88 meV per atom above another structure of this formula, a measured one (COD 2300448) in space group R-3c."]}, "run_times": {"this_property": ["r²SCAN DFPT Γ-point phonons, permittivity and Born charges with their ground state (10 atoms, 108 k-points, further k-points of its own for the field's response): 14 s on 16 vCPUs (AMD EPYC).", "r²SCAN single point with band energies (10 atoms, 108 k-points, bands at 105 k-points): 9 s on 4 vCPUs (AMD EPYC).", "Together these used 4.3 vCPU-minutes."]}}